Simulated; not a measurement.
{"formula": "SrCaF4", "space_group": "I4_1/amd", "property": "effective masses", "method": {"name": "r²SCAN without spin–orbit coupling or phonons, as the bare bands' conductivity masses, averaged over each edge's carriers at 300 K", "program": "The DFT code and BoltzTraP2 26.3.1", "known_error": "In our tests against HSE06 with spin–orbit coupling, r²SCAN's mean masses were 8% off for the electrons of 12 semiconductors and 13% off for the holes of nine, which were mostly too light."}, "notes": ["A carrier's mass is the harmonic mean over directions.", "The distance to the next band is the least at one k-point, among the states within 0.1 eV of the edge.", "The remaining notes are on the crystal's structure and ground state.", "The gap of a halide in r²SCAN is typically 25 to 35% too narrow, by our tests."], "structure": {"origin_choice": 2, "cell": {"a": 5.629, "c": 11.193}, "sites": [["Sr", "4a", 0, 0.75, 0.125], ["Ca", "4b", 0, 0.25, 0.375], ["F", "16f", 0.2638, 0, 0]], "relaxed_in": "r²SCAN", "starting_structure": "a calculated one from the Alexandria database"}, "values": {"electron_mass_mₑ": 0.55, "electron_density_of_states_mass_mₑ": 0.55, "effective_density_of_conduction_states_at_300_K_per_cm3": 1e+19, "conduction_bottom_at": "Γ", "distance_to_the_next_conduction_band_eV": 0.91, "hole_mass_mₑ": 2.7, "hole_masses_by_direction_mₑ": {"in the ab plane": 2.9, "along c": 2.3}, "hole_density_of_states_mass_mₑ": 7.3, "effective_density_of_valence_states_at_300_K_per_cm3": 5e+20, "valence_top_at": "Γ", "distance_to_the_next_valence_band_eV": 0.0}, "ground_state": {"method": "r²SCAN", "program": "dft", "energy_above_hull_meV_per_atom": 14, "magnetic_order": "none"}, "run_times": {"this_property": ["r²SCAN single point with band energies (12 atoms, 75 k-points, bands at 38 k-points): 10 s on 4 vCPUs (AMD EPYC).", "r²SCAN single point with band energies, 4 runs (12 atoms, 75 k-points): from 8 s (bands at 320 k-points) to 15 s (bands at 245 k-points) on 16 vCPUs (AMD EPYC), summing to 49 s.", "BoltzTraP2, band interpolation and Boltzmann transport (12 atoms, 12 bands, 452 irreducible k-points): 10 s on 4 vCPUs (AMD EPYC).", "Together these used 14 vCPU-minutes."]}}